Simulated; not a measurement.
{"formula": "Be2TeS", "space_group": "I-42d", "property": "point defect", "of": {"defect": "N on Te's site"}, "method": {"name": "HSE06 supercell at one k-point, with the atoms held where r²SCAN left them after a search in PBEsol, and corrected for its size", "program": "VASP 6.6.1, with our DFT code for the band gap and the permittivities, and pydefect 0.10.1 for the correction"}, "notes": ["Charges from +1 to −1 were calculated, in a supercell of 48 atoms whose images lie 9.8 Å apart. There, at one mean-value k-point, away from Γ, VASP relaxed nine defect structures with PBEsol, and then, with r²SCAN, the best at each charge that the defect held. A relaxation stops, often at its first step in the second functional, once it is predicted to gain under 4 meV more in the first or 8 meV in the second, and that gain is counted. One that runs out of steps may have up to 50 meV left. The size correction (after Kumagai and Oba) uses a static permittivity of 8.0 to 8.1 by axis.", "Only the nearest neighbours are listed, so longer bonds may be left out.", "The remaining notes are on the crystal's structure and ground state.", "The gap in r²SCAN is typically 20 to 30% too narrow, by our tests.", "With spin–orbit coupling a gap in r²SCAN is usually too narrow, so it needn't be nearer the real one than the gap without."], "caution": "Some of these results are doubtful; see the notes after them.", "structure": {"cell": {"a": 5.266, "c": 10.492}, "sites": [["Be", "8d", 0.2965, 0.25, 0.125], ["Te", "4a", 0, 0, 0], ["S", "4b", 0, 0, 0.5]], "relaxed_in": "r²SCAN", "starting_structure": "a calculated one from the Alexandria database"}, "values": {"host_band_gap_eV": 2.99, "stable_charges": [0, -1], "transition_levels": [{"charges": "0/-1", "above_valence_band_eV": 0.13, "below_conduction_band_eV": 2.86, "kind": "shallow acceptor"}]}, "ground_state": {"method": "r²SCAN", "program": "our DFT code", "energy_above_hull_meV_per_atom": 72, "magnetic_order": "none"}, "notes_on_the_results": {"notes": ["VASP then ran HSE06 on three of the defect's structures and on the perfect cell, with the atoms held. Those are the states that were stable in r²SCAN or might become so, and the hybrid hasn't tested any other charge. The valence-band top is the perfect cell's highest level, moved by r²SCAN's step from its k-point to the true top, and the gap of 3.0 eV is HSE06's by our DFT code. These values leave out spin–orbit coupling, which narrows the ground state's gap by 0.12 eV.", "As the Fermi level rises through the gap, the defect's charge goes from 0 to −1. (0/−1) is shallow: no deeper state of its hole was found, and a hydrogen-like model with a calculated band mass of 0.63 free-electron masses binds it by roughly 0.13 eV. No positive state was found to be stable in the gap.", "Counting from the valence-band top, the study from r²SCAN's energies, in the same gap, has (0/−1) shallow, about 0.13 eV from the valence-band top by a hydrogen-like model.", "At a charge of −1, it has 4 Be at 1.72 Å, where Te had 4 Be at 2.43 Å, and 4 Be atoms have moved 0.7 Å towards the defect's site.", "These further numbers aren't settled. Another state at a charge of 0 isn't counted, since some of the charge is in a band. If it is counted, then by HSE06's own states, at 0 and −1, (0/−1) lies 0.22 eV above the valence-band top. The energy of so spread a hole depends on the cell. At its one k-point, the perfect crystal's highest filled level lies 0.26 eV below the valence-band top, and the hole gains up to 0.15 eV by exchange with itself.", "A shallow level's depth isn't the hybrid's own, since the model takes its mass and permittivity from the study in r²SCAN. HSE06 often makes so wide a gap too narrow, by a few tenths of an eV or, in the widest, by over 2 eV, so levels may lie further from one edge or both than is given, and one just inside the true gap may be missed."], "on_the_method": {"known_error": "Only two deep acceptors' levels were checked, which were 0.06 and 0.13 eV deeper than measured."}}, "run_times": {"this_property": ["Our DFT code, HSE06 single point with band energies (8 atoms, 75 k-points, bands at 1 k-point): 39 s on 16 vCPUs (Intel Xeon).", "Our DFT code, r²SCAN single point with band energies (8 atoms, 147 k-points, bands at 4 k-points): 8 s on 4 vCPUs (Intel Xeon).", "Our DFT code, r²SCAN DFPT Γ-point phonons, permittivity and Born charges with their ground state (8 atoms, 5×5×5 k-mesh, further k-points of its own for the field's response): 18 s on 16 vCPUs (AMD EPYC).", "pydefect, finite-size charge corrections, 9 runs: 2 s each on 4 vCPUs (Intel Xeon), summing to 18 s.", "Its runs, timed or not, include those on the perfect crystal, and the semilocal search for the defect's structures."]}}